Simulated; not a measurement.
{"formula": "Ag2HgTeBr2", "space_group": "Cmc2_1", "property": "Bader charges", "method": {"name": "r²SCAN+rVV10, with Bader's analysis of the density", "program": "our DFT code", "known_error": "In our tests on over 100 crystals, our DFT code's and VASP's mean charges of an element differed by 0.01 e in the median, and by about 0.3 e at most, in perchlorates, where our DFT code's match a calculation with all the electrons."}, "notes": ["A Bader charge is not an oxidation state: in a salt it's usually smaller, and in an alloy it also counts how the atoms share the space.", "Our own script averages the atoms' charges, and gives any maximum of the density on a bond between two like atoms of a non-metal or metalloid to those atoms.", "The values leave out spin–orbit coupling.", "The remaining notes are on the crystal's structure and ground state.", "r²SCAN+rVV10 puts Cu's and Ag's filled d levels too high, so such a compound's gap is typically 1 to 2 eV too narrow, and can close."], "caution": "The crystal's structure or ground state is in some doubt; see the notes after the results.", "structure": {"cell": {"a": 15.394, "b": 6.6, "c": 6.597}, "sites": [["Ag", "8b", 0.1685, 0.0978, 0], ["Hg", "4a", 0, 0.4848, 0.3989], ["Te", "4a", 0, 0.1809, 0.1306], ["Br", "8b", 0.1723, 0.2987, 0.6301]], "relaxed_in": "r²SCAN+rVV10", "starting_structure": "a calculated one, made by putting other elements into a structure from the Materials Project or the Crystallography Open Database and relaxing it with the learned potential PET-OMat"}, "values": {"mean_charges_e": {"Ag": 0.41, "Hg": 0.28, "Te": -0.04, "Br": -0.53}, "mean_basin_volumes_Å3": {"Ag": 22.2, "Hg": 26.0, "Te": 33.6, "Br": 31.8}}, "ground_state": {"method": "r²SCAN+rVV10", "program": "our DFT code", "energy_above_hull_meV_per_atom": 33, "magnetic_order": "none"}, "notes_on_the_results": {"notes": ["The remaining notes are on the crystal's structure and ground state.", "The crystal's relaxation moved far from the starting structure."]}, "run_times": {"this_property": ["Our DFT code, r²SCAN+rVV10 single point with Bader charges (12 atoms, 120 k-points): 69 s on 4 vCPUs (Intel Xeon)."]}}